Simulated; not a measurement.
{"material": "amorphous Tm₀.₆Ta₀.₄O₁.₉ on GaN", "family": "amorphous insulators on GaN and silicon carbide", "design": {"channel": "GaN", "host": "Tm", "guest": "Ta", "share": 0.4, "nitrogen": 0}, "what": "one periodic stack of amorphous Tm₀.₆Ta₀.₄O₁.₉ and GaN(0001), with two interfaces", "formula": "Ga120Ta14Tm22H18N120O77", "method": "Quenched from the melt with the learned potential PET-MAD, and partly relaxed in r²SCAN (our DFT code) with the channel's inner planes held. The barriers use this stack's line-up, HSE06 edges for the channel, and dielectric-dependent PBE0 edges for the vibrating glass. The channel is two mirrored halves, whose backs are capped with hydrogen and face each other across a gap.", "check_against_measurements": {"summary": "Barriers for holes were compared with 18 photoemission values from three groups, mostly of simple oxides on GaN. A change of insulator within one group's values was 0.63 eV off, against 1.03 eV for predicting no change, but among the metal oxides alone it was hardly better than predicting no change. Barriers for electrons failed the same check (1.6 eV off, no better than no change), and oxynitrides, the interface's own dipole and the other properties are unchecked.", "properties": {"barrier for holes": {"bar": "missed, with an error in a change of 0.63 eV, where 0.5 was allowed and predicting no change gives 1.03", "least_change_taken_as_resolved": "0.65 eV"}}, "failed": {"barrier for electrons": "an error in a change of 1.63 eV, against a bar of 0.50 and 1.60 for predicting no change"}}, "known_limit": "Against 12 measured cases on GaN and SiC, ten of this method's conduction edges were within about 0.8 eV, as often high as low. MgO's was about 3 eV too low, and that of an oxide of Al and Ti 1.5 eV too high. So a change in the barrier for electrons between insulators was no better than predicting none. Where our DFT code holds a lanthanide's 4f shell in the core, it uses pslibrary's PAW files with an added f projector. That projector was set by agreement with VASP, so a repeat in VASP isn't wholly independent.", "caveats": ["The learned potential treated Tm as Lu. DFT has Tm with its 4f shell in the core, so the edges leave out any 4f levels.", "By our own rule, a cell is partly crystallised if its cations' strongest Bragg peak is over half a perfect crystal's. Glassy ones have 0.15 to 0.4 of it, and some lie between.", "The hybrid's gaps of these glasses can miss those of real films by about 2 eV either way. Silica's is 9.9 eV against a measured 8.9 (Afanas'ev and Stesmans, 2000), and MgO's barriers on GaN are 2.3 eV for holes and 0.1 for electrons, against a measured 1.2 and 2.8 (Supardan and colleagues, 2019)."], "quench_ps": 13.8, "partly_crystallised": false, "strongest_bragg_peak_of_the_cations": 0.214, "barriers_ev": {"electrons": 2.396, "holes": 0.31}, "r2scan_gap_at_one_k_point_ev": 2.088, "largest_force_left_ev_angstrom": 0.083, "structure_from_learned_potential": {"lattice_angstrom": [[9.567, 5.524, 0.0], [-9.567, 5.524, 0.0], [0.0, 0.0, 45.278]], "sites_fractional": [["Ga", 0.0047, 0.5052, 0.6179], ["Ga", 0.1711, 0.8387, 0.6195], ["Ga", 0.0079, 0.0075, 0.6204], ["Ga", 0.1676, 0.3381, 0.6211], ["Ga", 0.3405, 0.6727, 0.6181], ["Ga", 0.3372, 0.1689, 0.6203], ["Ga", 0.5026, 0.5055, 0.6203], ["Ga", 0.6713, 0.8383, 0.6184], ["Ga", 0.5065, 0.0062, 0.6203], ["Ga", 0.673, 0.3395, 0.6162], ["Ga", 0.8361, 0.6726, 0.6175], ["Ga", 0.8375, 0.1706, 0.6184], ["N", 0.1733, 0.6731, 0.6053], ["N", 0.3385, 0.003, 0.6058], ["N", 0.1724, 0.1737, 0.6063], ["N", 0.3352, 0.5022, 0.6057], ["N", 0.5055, 0.8403, 0.6052], ["N", 0.5024, 0.3375, 0.6062], ["N", 0.6687, 0.6699, 0.6048], ["N", 0.8397, 0.004, 0.6056], ["N", 0.6706, 0.1707, 0.6044], ["N", 0.8393, 0.5075, 0.6043], ["N", 0.0045, 0.84, 0.6053], ["N", 0.0028, 0.3382, 0.6049], ["Ga", 0.1678, 0.6679, 0.5621], ["Ga", 0.3343, 0.0004, 0.5625], ["Ga", 0.1673, 0.1678, 0.5628], ["Ga", 0.3332, 0.4996, 0.5625], ["Ga", 0.5008, 0.8346, 0.5621], ["Ga", 0.4994, 0.3338, 0.5625], ["Ga", 0.6664, 0.6667, 0.5619], ["Ga", 0.8346, 0.0004, 0.5623], ["Ga", 0.6669, 0.1664, 0.5617], ["Ga", 0.8345, 0.5012, 0.5614], ["Ga", 0.0009, 0.8348, 0.5622], ["Ga", 0.0007, 0.3338, 0.5621], ["N", 0.0, 0.5, 0.5482], ["N", 0.1667, 0.8333, 0.5482], ["N", 0.0, 0.0, 0.5482], ["N", 0.1667, 0.3333, 0.5482], ["N", 0.3333, 0.6667, 0.5482], ["N", 0.3333, 0.1667, 0.5482], ["N", 0.5, 0.5, 0.5482], ["N", 0.6667, 0.8333, 0.5482], ["N", 0.5, 0.0, 0.5482], ["N", 0.6667, 0.3333, 0.5482], ["N", 0.8333, 0.6667, 0.5482], ["N", 0.8333, 0.1667, 0.5482], ["Ga", 0.0, 0.5, 0.5049], ["Ga", 0.1667, 0.8333, 0.5049], ["Ga", 0.0, 0.0, 0.5049], ["Ga", 0.1667, 0.3333, 0.5049], ["Ga", 0.3333, 0.6667, 0.5049], ["Ga", 0.3333, 0.1667, 0.5049], ["Ga", 0.5, 0.5, 0.5049], ["Ga", 0.6667, 0.8333, 0.5049], ["Ga", 0.5, 0.0, 0.5049], ["Ga", 0.6667, 0.3333, 0.5049], ["Ga", 0.8333, 0.6667, 0.5049], ["Ga", 0.8333, 0.1667, 0.5049], ["N", 0.1667, 0.6667, 0.4908], ["N", 0.3333, 1.0, 0.4908], ["N", 0.1667, 0.1667, 0.4908], ["N", 0.3333, 0.5, 0.4908], ["N", 0.5, 0.8333, 0.4908], ["N", 0.5, 0.3333, 0.4908], ["N", 0.6667, 0.6667, 0.4908], ["N", 0.8333, 1.0, 0.4908], ["N", 0.6667, 0.1667, 0.4908], ["N", 0.8333, 0.5, 0.4908], ["N", 0.0, 0.8333, 0.4908], ["N", 1.0, 0.3333, 0.4908], ["Ga", 0.1667, 0.6667, 0.4476], ["Ga", 0.3333, 1.0, 0.4476], ["Ga", 0.1667, 0.1667, 0.4476], ["Ga", 0.3333, 0.5, 0.4476], ["Ga", 0.5, 0.8333, 0.4476], ["Ga", 0.5, 0.3333, 0.4476], ["Ga", 0.6667, 0.6667, 0.4476], ["Ga", 0.8333, 1.0, 0.4476], ["Ga", 0.6667, 0.1667, 0.4476], ["Ga", 0.8333, 0.5, 0.4476], ["Ga", 0.0, 0.8333, 0.4476], ["Ga", 1.0, 0.3333, 0.4476], ["N", 0.0, 0.5, 0.4335], ["N", 0.1667, 0.8333, 0.4335], ["N", 0.0, 0.0, 0.4335], ["N", 0.1667, 0.3333, 0.4335], ["N", 0.3333, 0.6667, 0.4335], ["N", 0.3333, 0.1667, 0.4335], ["N", 0.5, 0.5, 0.4335], ["N", 0.6667, 0.8333, 0.4335], ["N", 0.5, 0.0, 0.4335], ["N", 0.6667, 0.3333, 0.4335], ["N", 0.8333, 0.6667, 0.4335], ["N", 0.8333, 0.1667, 0.4335], ["Ga", 0.0, 0.5, 0.3902], ["Ga", 0.1667, 0.8333, 0.3902], ["Ga", 0.0, 0.0, 0.3902], ["Ga", 0.1667, 0.3333, 0.3902], ["Ga", 0.3333, 0.6667, 0.3902], ["Ga", 0.3333, 0.1667, 0.3902], ["Ga", 0.5, 0.5, 0.3902], ["Ga", 0.6667, 0.8333, 0.3902], ["Ga", 0.5, 0.0, 0.3902], ["Ga", 0.6667, 0.3333, 0.3902], ["Ga", 0.8333, 0.6667, 0.3902], ["Ga", 0.8333, 0.1667, 0.3902], ["N", 0.1667, 0.6667, 0.3761], ["N", 0.3333, 1.0, 0.3761], ["N", 0.1667, 0.1667, 0.3761], ["N", 0.3333, 0.5, 0.3761], ["N", 0.5, 0.8333, 0.3761], ["N", 0.5, 0.3333, 0.3761], ["N", 0.6667, 0.6667, 0.3761], ["N", 0.8333, 1.0, 0.3761], ["N", 0.6667, 0.1667, 0.3761], ["N", 0.8333, 0.5, 0.3761], ["N", 0.0, 0.8333, 0.3761], ["N", 1.0, 0.3333, 0.3761], ["H", 0.3333, 1.0, 0.3536], ["H", 0.1667, 0.1667, 0.3536], ["H", 0.3333, 0.5, 0.3536], ["H", 0.5, 0.8333, 0.3536], ["H", 0.6667, 0.6667, 0.3536], ["H", 0.6667, 0.1667, 0.3536], ["H", 0.8333, 0.5, 0.3536], ["H", 0.0, 0.8333, 0.3536], ["H", 1.0, 0.3333, 0.3536], ["Ga", 0.9981, 0.502, 0.9992], ["Ga", 0.1639, 0.8305, 0.9989], ["Ga", 0.9961, 0.9986, 0.999], ["Ga", 0.1662, 0.3332, 0.0072], ["Ga", 0.331, 0.6705, 0.9988], ["Ga", 0.3333, 0.1662, 0.9995], ["Ga", 0.5054, 0.5052, 0.0023], ["Ga", 0.6644, 0.8346, 0.0029], ["Ga", 0.5014, 0.9996, 0.9983], ["Ga", 0.665, 0.3329, 0.0013], ["Ga", 0.8356, 0.667, 0.002], ["Ga", 0.8344, 0.166, 0.0005], ["N", 0.1638, 0.6655, 0.014], ["N", 0.333, 0.9985, 0.0128], ["N", 0.165, 0.1652, 0.0141], ["N", 0.3335, 0.5033, 0.0132], ["N", 0.4963, 0.8326, 0.0146], ["N", 0.4968, 0.3332, 0.0148], ["N", 0.6706, 0.6702, 0.016], ["N", 0.8336, 0.001, 0.0148], ["N", 0.6668, 0.1646, 0.0139], ["N", 0.8325, 0.4993, 0.0149], ["N", 0.0013, 0.8361, 0.0142], ["N", 0.0003, 0.3363, 0.0142], ["Ga", 0.1662, 0.6668, 0.057], ["Ga", 0.3335, 0.9992, 0.0566], ["Ga", 0.1666, 0.1645, 0.058], ["Ga", 0.335, 0.5025, 0.058], ["Ga", 0.4992, 0.8337, 0.0575], ["Ga", 0.4995, 0.3328, 0.0576], ["Ga", 0.668, 0.6675, 0.0584], ["Ga", 0.8339, 0.0003, 0.0577], ["Ga", 0.666, 0.1656, 0.0572], ["Ga", 0.8333, 0.4999, 0.0577], ["Ga", 0.0007, 0.8339, 0.0573], ["Ga", 0.9984, 0.3341, 0.0581], ["N", 0.0, 0.5, 0.0715], ["N", 0.1667, 0.8333, 0.0715], ["N", 0.0, 0.0, 0.0715], ["N", 0.1667, 0.3333, 0.0715], ["N", 0.3333, 0.6667, 0.0715], ["N", 0.3333, 0.1667, 0.0715], ["N", 0.5, 0.5, 0.0715], ["N", 0.6667, 0.8333, 0.0715], ["N", 0.5, 0.0, 0.0715], ["N", 0.6667, 0.3333, 0.0715], ["N", 0.8333, 0.6667, 0.0715], ["N", 0.8333, 0.1667, 0.0715], ["Ga", 0.0, 0.5, 0.1147], ["Ga", 0.1667, 0.8333, 0.1147], ["Ga", 0.0, 0.0, 0.1147], ["Ga", 0.1667, 0.3333, 0.1147], ["Ga", 0.3333, 0.6667, 0.1147], ["Ga", 0.3333, 0.1667, 0.1147], ["Ga", 0.5, 0.5, 0.1147], ["Ga", 0.6667, 0.8333, 0.1147], ["Ga", 0.5, 0.0, 0.1147], ["Ga", 0.6667, 0.3333, 0.1147], ["Ga", 0.8333, 0.6667, 0.1147], ["Ga", 0.8333, 0.1667, 0.1147], ["N", 0.1667, 0.6667, 0.1289], ["N", 0.3333, 1.0, 0.1289], ["N", 0.1667, 0.1667, 0.1289], ["N", 0.3333, 0.5, 0.1289], ["N", 0.5, 0.8333, 0.1289], ["N", 0.5, 0.3333, 0.1289], ["N", 0.6667, 0.6667, 0.1289], ["N", 0.8333, 1.0, 0.1289], ["N", 0.6667, 0.1667, 0.1289], ["N", 0.8333, 0.5, 0.1289], ["N", 0.0, 0.8333, 0.1289], ["N", 1.0, 0.3333, 0.1289], ["Ga", 0.1667, 0.6667, 0.1721], ["Ga", 0.3333, 1.0, 0.1721], ["Ga", 0.1667, 0.1667, 0.1721], ["Ga", 0.3333, 0.5, 0.1721], ["Ga", 0.5, 0.8333, 0.1721], ["Ga", 0.5, 0.3333, 0.1721], ["Ga", 0.6667, 0.6667, 0.1721], ["Ga", 0.8333, 1.0, 0.1721], ["Ga", 0.6667, 0.1667, 0.1721], ["Ga", 0.8333, 0.5, 0.1721], ["Ga", 0.0, 0.8333, 0.1721], ["Ga", 1.0, 0.3333, 0.1721], ["N", 0.0, 0.5, 0.1862], ["N", 0.1667, 0.8333, 0.1862], ["N", 0.0, 0.0, 0.1862], ["N", 0.1667, 0.3333, 0.1862], ["N", 0.3333, 0.6667, 0.1862], ["N", 0.3333, 0.1667, 0.1862], ["N", 0.5, 0.5, 0.1862], ["N", 0.6667, 0.8333, 0.1862], ["N", 0.5, 0.0, 0.1862], ["N", 0.6667, 0.3333, 0.1862], ["N", 0.8333, 0.6667, 0.1862], ["N", 0.8333, 0.1667, 0.1862], ["Ga", 0.0, 0.5, 0.2294], ["Ga", 0.1667, 0.8333, 0.2294], ["Ga", 0.0, 0.0, 0.2294], ["Ga", 0.1667, 0.3333, 0.2294], ["Ga", 0.3333, 0.6667, 0.2294], ["Ga", 0.3333, 0.1667, 0.2294], ["Ga", 0.5, 0.5, 0.2294], ["Ga", 0.6667, 0.8333, 0.2294], ["Ga", 0.5, 0.0, 0.2294], ["Ga", 0.6667, 0.3333, 0.2294], ["Ga", 0.8333, 0.6667, 0.2294], ["Ga", 0.8333, 0.1667, 0.2294], ["N", 0.1667, 0.6667, 0.2436], ["N", 0.3333, 1.0, 0.2436], ["N", 0.1667, 0.1667, 0.2436], ["N", 0.3333, 0.5, 0.2436], ["N", 0.5, 0.8333, 0.2436], ["N", 0.5, 0.3333, 0.2436], ["N", 0.6667, 0.6667, 0.2436], ["N", 0.8333, 1.0, 0.2436], ["N", 0.6667, 0.1667, 0.2436], ["N", 0.8333, 0.5, 0.2436], ["N", 0.0, 0.8333, 0.2436], ["N", 1.0, 0.3333, 0.2436], ["H", 0.3333, 1.0, 0.2661], ["H", 0.1667, 0.1667, 0.2661], ["H", 0.3333, 0.5, 0.2661], ["H", 0.5, 0.8333, 0.2661], ["H", 0.6667, 0.6667, 0.2661], ["H", 0.6667, 0.1667, 0.2661], ["H", 0.8333, 0.5, 0.2661], ["H", 0.0, 0.8333, 0.2661], ["H", 1.0, 0.3333, 0.2661], ["O", 0.0636, 0.5527, 0.7738], ["O", 0.623, 0.798, 0.762], ["O", 0.881, 0.5424, 0.8239], ["O", 0.1423, 0.346, 0.661], ["O", 0.9759, 0.5005, 0.9588], ["O", 0.1419, 0.9275, 0.7844], ["Tm", 0.5821, 0.2649, 0.7533], ["Tm", 0.8953, 0.7393, 0.8085], ["O", 0.1919, 0.1815, 0.7718], ["Tm", 0.6206, 0.455, 0.6911], ["O", 0.0193, 0.0187, 0.662], ["O", 0.8354, 0.6702, 0.96], ["Ta", 0.9016, 0.0828, 0.9287], ["O", 0.2806, 0.9822, 0.7194], ["O", 0.4868, 0.7825, 0.9044], ["O", 0.8632, 0.9136, 0.7975], ["O", 0.8156, 0.2417, 0.8159], ["Ta", 0.142, 0.5228, 0.8673], ["O", 0.37, 0.2735, 0.8969], ["Tm", 0.9916, 0.9883, 0.7611], ["O", 0.3305, 0.1416, 0.6607], ["O", 0.2305, 0.7028, 0.8464], ["O", 0.5668, 0.0618, 0.762], ["Ta", 0.5209, 0.3066, 0.8687], ["O", 0.9716, 0.3666, 0.8765], ["Tm", 0.9418, 0.4382, 0.7337], ["O", 0.3163, 0.6873, 0.9586], ["O", 0.5392, 0.5326, 0.9625], ["O", 0.5749, 0.2419, 0.7063], ["O", 0.145, 0.6391, 0.9031], ["Ta", 0.2534, 0.109, 0.8057], ["O", 0.327, 0.1702, 0.959], ["O", 0.1806, 0.1667, 0.7092], ["O", 0.6973, 0.3485, 0.6573], ["O", 0.077, 0.2075, 0.9174], ["O", 0.4724, 0.8473, 0.7969], ["O", 0.1168, 0.1037, 0.8293], ["O", 0.0977, 0.3723, 0.7226], ["O", 0.9956, 0.0082, 0.9585], ["Tm", 0.1725, 0.9999, 0.9322], ["Tm", 0.2127, 0.8725, 0.8649], ["Ta", 0.923, 0.4286, 0.8039], ["O", 0.8921, 0.0032, 0.721], ["O", 0.8656, 0.1797, 0.9604], ["O", 0.4534, 0.2328, 0.7904], ["Tm", 0.1402, 0.7986, 0.747], ["O", 0.2754, 0.4722, 0.8749], ["Ta", 0.0096, 0.6459, 0.9288], ["O", 0.3112, 0.7581, 0.7543], ["O", 0.3623, 0.2681, 0.8395], ["O", 0.1492, 0.838, 0.6604], ["O", 0.515, 0.5248, 0.6608], ["O", 0.6746, 0.6172, 0.7981], ["Ta", 0.9914, 0.6689, 0.6821], ["Tm", 0.6887, 0.6486, 0.7523], ["O", 0.6104, 0.5847, 0.9102], ["Tm", 0.4743, 0.4604, 0.8114], ["Tm", 0.2878, 0.3634, 0.7414], ["O", 0.1412, 0.8153, 0.9583], ["Ta", 0.1989, 0.0276, 0.689], ["O", 0.6097, 0.2995, 0.9047], ["O", 0.657, 0.8223, 0.9624], ["O", 0.6433, 0.9779, 0.8399], ["O", 0.6661, 0.6765, 0.7055], ["O", 0.7927, 0.3813, 0.7687], ["O", 0.3652, 0.6769, 0.6592], ["Ta", 0.6805, 0.1945, 0.6797], ["O", 0.9935, 0.7932, 0.909], ["Tm", 0.5417, 0.0628, 0.8143], ["O", 0.0206, 0.8368, 0.7055], ["Tm", 0.845, 0.8586, 0.6869], ["O", 0.3128, 0.9238, 0.9092], ["O", 0.5371, 0.4303, 0.7378], ["O", 0.8596, 0.512, 0.9099], ["O", 0.6003, 0.2103, 0.8503], ["O", 0.7762, 0.1295, 0.9084], ["Ta", 0.5144, 0.6942, 0.6856], ["O", 0.6701, 0.8288, 0.6593], ["O", 0.3425, 0.4899, 0.7794], ["O", 0.5276, 0.8401, 0.7108], ["O", 0.1372, 0.0196, 0.886], ["O", 0.6508, 0.3208, 0.9617], ["Tm", 0.1926, 0.5242, 0.6866], ["O", 0.8362, 0.5331, 0.707], ["Tm", 0.1789, 0.221, 0.8716], ["Tm", 0.496, 0.3457, 0.9368], ["O", 0.4605, 0.6338, 0.8295], ["O", 0.1033, 0.6379, 0.7117], ["O", 0.9121, 0.7468, 0.7591], ["O", 0.7472, 0.7823, 0.8565], ["O", 0.3296, 0.0041, 0.8292], ["Tm", 0.9901, 0.1905, 0.6933], ["O", 0.8158, 0.2374, 0.7109], ["O", 0.8145, 0.8742, 0.9154], ["O", 0.8324, 0.1729, 0.6589], ["O", 0.5882, 0.4871, 0.8555], ["O", 0.8441, 0.6765, 0.659], ["Tm", 0.2846, 0.6312, 0.7995], ["O", 0.3757, 0.5477, 0.7094], ["O", 0.0246, 0.5412, 0.6586], ["O", 0.5413, 0.0347, 0.6607], ["O", 0.93, 0.0594, 0.8728], ["Ta", 0.3961, 0.8349, 0.9311], ["Tm", 0.7865, 0.3132, 0.93], ["Tm", 0.5222, 0.6448, 0.8745], ["O", 0.0058, 0.8136, 0.8496], ["Ta", 0.9213, 0.8828, 0.877], ["O", 0.0984, 0.4589, 0.825], ["Tm", 0.7998, 0.1575, 0.8604], ["Ta", 0.5055, 0.8727, 0.753], ["O", 0.5061, 0.979, 0.9574], ["Tm", 0.6522, 0.8243, 0.8133], ["Ta", 0.6994, 0.7012, 0.9418]]}, "structure_after_r2scan": {"lattice_angstrom": [[9.567, 5.524, 0.0], [-9.567, 5.524, 0.0], [0.0, 0.0, 45.278]], "sites_fractional": [["Ga", 0.0022, 0.5007, 0.6175], ["Ga", 0.1676, 0.8332, 0.6199], ["Ga", 0.0038, 0.0016, 0.6207], ["Ga", 0.1644, 0.3329, 0.6212], ["Ga", 0.3372, 0.6674, 0.6184], ["Ga", 0.3341, 0.1636, 0.6201], ["Ga", 0.4996, 0.5005, 0.6202], ["Ga", 0.6681, 0.8335, 0.6192], ["Ga", 0.5029, 0.0005, 0.62], ["Ga", 0.6702, 0.334, 0.6165], ["Ga", 0.8332, 0.6676, 0.6177], ["Ga", 0.8348, 0.1665, 0.6182], ["N", 0.1709, 0.6688, 0.6052], ["N", 0.3353, 0.9978, 0.6057], ["N", 0.169, 0.1682, 0.6063], ["N", 0.3323, 0.4977, 0.6055], ["N", 0.5028, 0.8349, 0.6054], ["N", 0.5, 0.3327, 0.6061], ["N", 0.6663, 0.6661, 0.6049], ["N", 0.8363, 0.9992, 0.6057], ["N", 0.6675, 0.1658, 0.6042], ["N", 0.8362, 0.5026, 0.6043], ["N", 0.0016, 0.8351, 0.6053], ["N", 0.0002, 0.334, 0.6047], ["Ga", 0.1677, 0.6677, 0.5622], ["Ga", 0.3338, 0.9996, 0.5627], ["Ga", 0.1668, 0.1671, 0.563], ["Ga", 0.3328, 0.499, 0.5627], ["Ga", 0.5006, 0.834, 0.5624], ["Ga", 0.4991, 0.3333, 0.5626], ["Ga", 0.6663, 0.6665, 0.5622], ["Ga", 0.834, 0.9996, 0.5626], ["Ga", 0.6665, 0.1659, 0.5618], ["Ga", 0.834, 0.5007, 0.5616], ["Ga", 0.0006, 0.8343, 0.5624], ["Ga", 0.0004, 0.3333, 0.5621], ["N", 0.0, 0.5, 0.5482], ["N", 0.1667, 0.8333, 0.5482], ["N", 0.0, 0.0, 0.5482], ["N", 0.1667, 0.3333, 0.5482], ["N", 0.3333, 0.6667, 0.5482], ["N", 0.3333, 0.1667, 0.5482], ["N", 0.5, 0.5, 0.5482], ["N", 0.6667, 0.8333, 0.5482], ["N", 0.5, 0.0, 0.5482], ["N", 0.6667, 0.3333, 0.5482], ["N", 0.8333, 0.6667, 0.5482], ["N", 0.8333, 0.1667, 0.5482], ["Ga", 0.0, 0.5, 0.5049], ["Ga", 0.1667, 0.8333, 0.5049], ["Ga", 0.0, 0.0, 0.5049], ["Ga", 0.1667, 0.3333, 0.5049], ["Ga", 0.3333, 0.6667, 0.5049], ["Ga", 0.3333, 0.1667, 0.5049], ["Ga", 0.5, 0.5, 0.5049], ["Ga", 0.6667, 0.8333, 0.5049], ["Ga", 0.5, 0.0, 0.5049], ["Ga", 0.6667, 0.3333, 0.5049], ["Ga", 0.8333, 0.6667, 0.5049], ["Ga", 0.8333, 0.1667, 0.5049], ["N", 0.1667, 0.6667, 0.4908], ["N", 0.3333, 1.0, 0.4908], ["N", 0.1667, 0.1667, 0.4908], ["N", 0.3333, 0.5, 0.4908], ["N", 0.5, 0.8333, 0.4908], ["N", 0.5, 0.3333, 0.4908], ["N", 0.6667, 0.6667, 0.4908], ["N", 0.8333, 1.0, 0.4908], ["N", 0.6667, 0.1667, 0.4908], ["N", 0.8333, 0.5, 0.4908], ["N", 0.0, 0.8333, 0.4908], ["N", 1.0, 0.3333, 0.4908], ["Ga", 0.1667, 0.6667, 0.4476], ["Ga", 0.3333, 1.0, 0.4476], ["Ga", 0.1667, 0.1667, 0.4476], ["Ga", 0.3333, 0.5, 0.4476], ["Ga", 0.5, 0.8333, 0.4476], ["Ga", 0.5, 0.3333, 0.4476], ["Ga", 0.6667, 0.6667, 0.4476], ["Ga", 0.8333, 1.0, 0.4476], ["Ga", 0.6667, 0.1667, 0.4476], ["Ga", 0.8333, 0.5, 0.4476], ["Ga", 0.0, 0.8333, 0.4476], ["Ga", 1.0, 0.3333, 0.4476], ["N", 0.0, 0.5, 0.4335], ["N", 0.1667, 0.8333, 0.4335], ["N", 0.0, 0.0, 0.4335], ["N", 0.1667, 0.3333, 0.4335], ["N", 0.3333, 0.6667, 0.4335], ["N", 0.3333, 0.1667, 0.4335], ["N", 0.5, 0.5, 0.4335], ["N", 0.6667, 0.8333, 0.4335], ["N", 0.5, 0.0, 0.4335], ["N", 0.6667, 0.3333, 0.4335], ["N", 0.8333, 0.6667, 0.4335], ["N", 0.8333, 0.1667, 0.4335], ["Ga", 0.0, 0.5, 0.3902], ["Ga", 0.1667, 0.8333, 0.3902], ["Ga", 0.0, 0.0, 0.3902], ["Ga", 0.1667, 0.3333, 0.3902], ["Ga", 0.3333, 0.6667, 0.3902], ["Ga", 0.3333, 0.1667, 0.3902], ["Ga", 0.5, 0.5, 0.3902], ["Ga", 0.6667, 0.8333, 0.3902], ["Ga", 0.5, 0.0, 0.3902], ["Ga", 0.6667, 0.3333, 0.3902], ["Ga", 0.8333, 0.6667, 0.3902], ["Ga", 0.8333, 0.1667, 0.3902], ["N", 0.1667, 0.6667, 0.3761], ["N", 0.3333, 1.0, 0.3761], ["N", 0.1667, 0.1667, 0.3761], ["N", 0.3333, 0.5, 0.3761], ["N", 0.5, 0.8333, 0.3761], ["N", 0.5, 0.3333, 0.3761], ["N", 0.6667, 0.6667, 0.3761], ["N", 0.8333, 1.0, 0.3761], ["N", 0.6667, 0.1667, 0.3761], ["N", 0.8333, 0.5, 0.3761], ["N", 0.0, 0.8333, 0.3761], ["N", 1.0, 0.3333, 0.3761], ["H", 0.3333, 1.0, 0.3536], ["H", 0.1667, 0.1667, 0.3536], ["H", 0.3333, 0.5, 0.3536], ["H", 0.5, 0.8333, 0.3536], ["H", 0.6667, 0.6667, 0.3536], ["H", 0.6667, 0.1667, 0.3536], ["H", 0.8333, 0.5, 0.3536], ["H", 0.0, 0.8333, 0.3536], ["H", 1.0, 0.3333, 0.3536], ["Ga", 0.9978, 0.5023, 0.9986], ["Ga", 0.1651, 0.8315, 0.9977], ["Ga", 0.9957, 0.9969, 0.9997], ["Ga", 0.1654, 0.3325, 0.0069], ["Ga", 0.3285, 0.6679, 0.9986], ["Ga", 0.332, 0.1658, 0.9993], ["Ga", 0.5047, 0.5043, 0.0032], ["Ga", 0.6648, 0.835, 0.0027], ["Ga", 0.4982, 0.9965, 0.9975], ["Ga", 0.665, 0.3318, 0.0003], ["Ga", 0.8352, 0.6667, 0.0021], ["Ga", 0.834, 0.1667, 0.0008], ["N", 0.1629, 0.666, 0.014], ["N", 0.3326, 0.9986, 0.0128], ["N", 0.164, 0.1647, 0.0144], ["N", 0.3329, 0.5021, 0.0138], ["N", 0.4956, 0.831, 0.0143], ["N", 0.4975, 0.3324, 0.0148], ["N", 0.6711, 0.6711, 0.0162], ["N", 0.8333, 0.0014, 0.0152], ["N", 0.6645, 0.1626, 0.0135], ["N", 0.8315, 0.4986, 0.0147], ["N", 0.002, 0.8346, 0.0142], ["N", 0.0001, 0.3371, 0.0143], ["Ga", 0.1658, 0.667, 0.0567], ["Ga", 0.3333, 0.999, 0.0562], ["Ga", 0.1665, 0.1647, 0.0579], ["Ga", 0.3345, 0.5024, 0.0579], ["Ga", 0.4989, 0.8336, 0.0571], ["Ga", 0.4998, 0.3324, 0.0574], ["Ga", 0.6683, 0.668, 0.0584], ["Ga", 0.8338, 0.0003, 0.0577], ["Ga", 0.6653, 0.1652, 0.0567], ["Ga", 0.8331, 0.4997, 0.0574], ["Ga", 0.0011, 0.8336, 0.0571], ["Ga", 0.9984, 0.3344, 0.0579], ["N", 0.0, 0.5, 0.0715], ["N", 0.1667, 0.8333, 0.0715], ["N", 0.0, 0.0, 0.0715], ["N", 0.1667, 0.3333, 0.0715], ["N", 0.3333, 0.6667, 0.0715], ["N", 0.3333, 0.1667, 0.0715], ["N", 0.5, 0.5, 0.0715], ["N", 0.6667, 0.8333, 0.0715], ["N", 0.5, 0.0, 0.0715], ["N", 0.6667, 0.3333, 0.0715], ["N", 0.8333, 0.6667, 0.0715], ["N", 0.8333, 0.1667, 0.0715], ["Ga", 0.0, 0.5, 0.1147], ["Ga", 0.1667, 0.8333, 0.1147], ["Ga", 0.0, 0.0, 0.1147], ["Ga", 0.1667, 0.3333, 0.1147], ["Ga", 0.3333, 0.6667, 0.1147], ["Ga", 0.3333, 0.1667, 0.1147], ["Ga", 0.5, 0.5, 0.1147], ["Ga", 0.6667, 0.8333, 0.1147], ["Ga", 0.5, 0.0, 0.1147], ["Ga", 0.6667, 0.3333, 0.1147], ["Ga", 0.8333, 0.6667, 0.1147], ["Ga", 0.8333, 0.1667, 0.1147], ["N", 0.1667, 0.6667, 0.1289], ["N", 0.3333, 1.0, 0.1289], ["N", 0.1667, 0.1667, 0.1289], ["N", 0.3333, 0.5, 0.1289], ["N", 0.5, 0.8333, 0.1289], ["N", 0.5, 0.3333, 0.1289], ["N", 0.6667, 0.6667, 0.1289], ["N", 0.8333, 1.0, 0.1289], ["N", 0.6667, 0.1667, 0.1289], ["N", 0.8333, 0.5, 0.1289], ["N", 0.0, 0.8333, 0.1289], ["N", 1.0, 0.3333, 0.1289], ["Ga", 0.1667, 0.6667, 0.1721], ["Ga", 0.3333, 1.0, 0.1721], ["Ga", 0.1667, 0.1667, 0.1721], ["Ga", 0.3333, 0.5, 0.1721], ["Ga", 0.5, 0.8333, 0.1721], ["Ga", 0.5, 0.3333, 0.1721], ["Ga", 0.6667, 0.6667, 0.1721], ["Ga", 0.8333, 1.0, 0.1721], ["Ga", 0.6667, 0.1667, 0.1721], ["Ga", 0.8333, 0.5, 0.1721], ["Ga", 0.0, 0.8333, 0.1721], ["Ga", 1.0, 0.3333, 0.1721], ["N", 0.0, 0.5, 0.1862], ["N", 0.1667, 0.8333, 0.1862], ["N", 0.0, 0.0, 0.1862], ["N", 0.1667, 0.3333, 0.1862], ["N", 0.3333, 0.6667, 0.1862], ["N", 0.3333, 0.1667, 0.1862], ["N", 0.5, 0.5, 0.1862], ["N", 0.6667, 0.8333, 0.1862], ["N", 0.5, 0.0, 0.1862], ["N", 0.6667, 0.3333, 0.1862], ["N", 0.8333, 0.6667, 0.1862], ["N", 0.8333, 0.1667, 0.1862], ["Ga", 0.0, 0.5, 0.2294], ["Ga", 0.1667, 0.8333, 0.2294], ["Ga", 0.0, 0.0, 0.2294], ["Ga", 0.1667, 0.3333, 0.2294], ["Ga", 0.3333, 0.6667, 0.2294], ["Ga", 0.3333, 0.1667, 0.2294], ["Ga", 0.5, 0.5, 0.2294], ["Ga", 0.6667, 0.8333, 0.2294], ["Ga", 0.5, 0.0, 0.2294], ["Ga", 0.6667, 0.3333, 0.2294], ["Ga", 0.8333, 0.6667, 0.2294], ["Ga", 0.8333, 0.1667, 0.2294], ["N", 0.1667, 0.6667, 0.2436], ["N", 0.3333, 1.0, 0.2436], ["N", 0.1667, 0.1667, 0.2436], ["N", 0.3333, 0.5, 0.2436], ["N", 0.5, 0.8333, 0.2436], ["N", 0.5, 0.3333, 0.2436], ["N", 0.6667, 0.6667, 0.2436], ["N", 0.8333, 1.0, 0.2436], ["N", 0.6667, 0.1667, 0.2436], ["N", 0.8333, 0.5, 0.2436], ["N", 0.0, 0.8333, 0.2436], ["N", 1.0, 0.3333, 0.2436], ["H", 0.3333, 1.0, 0.2661], ["H", 0.1667, 0.1667, 0.2661], ["H", 0.3333, 0.5, 0.2661], ["H", 0.5, 0.8333, 0.2661], ["H", 0.6667, 0.6667, 0.2661], ["H", 0.6667, 0.1667, 0.2661], ["H", 0.8333, 0.5, 0.2661], ["H", 0.0, 0.8333, 0.2661], ["H", 1.0, 0.3333, 0.2661], ["O", 0.0443, 0.4993, 0.7763], ["O", 0.6016, 0.7724, 0.7632], ["O", 0.8583, 0.509, 0.8239], ["O", 0.1332, 0.3343, 0.6606], ["O", 0.9727, 0.5013, 0.9585], ["O", 0.1158, 0.8993, 0.7849], ["Tm", 0.5604, 0.2365, 0.7529], ["Tm", 0.8803, 0.7084, 0.8073], ["O", 0.1861, 0.152, 0.7681], ["Tm", 0.6085, 0.4373, 0.691], ["O", 0.0082, 0.0033, 0.6621], ["O", 0.8357, 0.6724, 0.9602], ["Ta", 0.8808, 0.0589, 0.932], ["O", 0.2733, 0.9741, 0.7194], ["O", 0.455, 0.7645, 0.9053], ["O", 0.8391, 0.8784, 0.7996], ["O", 0.7797, 0.2017, 0.8158], ["Ta", 0.1092, 0.4958, 0.8694], ["O", 0.3446, 0.2335, 0.8993], ["Tm", 0.9692, 0.9694, 0.7639], ["O", 0.3237, 0.1301, 0.66], ["O", 0.1938, 0.6655, 0.8457], ["O", 0.5416, 0.0318, 0.763], ["Ta", 0.4939, 0.2722, 0.8702], ["O", 0.9344, 0.3544, 0.8835], ["Tm", 0.9279, 0.4164, 0.7345], ["O", 0.3037, 0.6697, 0.959], ["O", 0.5394, 0.5333, 0.9638], ["O", 0.5629, 0.2242, 0.7057], ["O", 0.1332, 0.6396, 0.9037], ["Ta", 0.2373, 0.0851, 0.8046], ["O", 0.3227, 0.1748, 0.9595], ["O", 0.1739, 0.1574, 0.7069], ["O", 0.6884, 0.3349, 0.6573], ["O", 0.0508, 0.1603, 0.9146], ["O", 0.4463, 0.8134, 0.7979], ["O", 0.0983, 0.1013, 0.8227], ["O", 0.0865, 0.3552, 0.722], ["O", 0.9889, 0.9983, 0.9597], ["Tm", 0.1749, 0.0188, 0.9272], ["Tm", 0.1851, 0.8443, 0.8653], ["Ta", 0.8945, 0.3891, 0.8046], ["O", 0.8855, 0.9887, 0.7216], ["O", 0.865, 0.1808, 0.9609], ["O", 0.4375, 0.2071, 0.7912], ["Tm", 0.1293, 0.793, 0.7452], ["O", 0.2429, 0.4462, 0.8779], ["Ta", 0.9976, 0.6495, 0.9297], ["O", 0.2849, 0.7314, 0.755], ["O", 0.3391, 0.2342, 0.8401], ["O", 0.1412, 0.8259, 0.6604], ["O", 0.5072, 0.5125, 0.6604], ["O", 0.6558, 0.5891, 0.7989], ["Ta", 0.9807, 0.6521, 0.6823], ["Tm", 0.6672, 0.624, 0.7528], ["O", 0.5958, 0.5732, 0.9115], ["Tm", 0.4568, 0.4312, 0.8127], ["Tm", 0.2763, 0.3424, 0.7407], ["O", 0.1519, 0.8204, 0.9569], ["Ta", 0.1908, 0.016, 0.6882], ["O", 0.6025, 0.2876, 0.9046], ["O", 0.6711, 0.8333, 0.9621], ["O", 0.6147, 0.9458, 0.8418], ["O", 0.6546, 0.6583, 0.7057], ["O", 0.7716, 0.3537, 0.7687], ["O", 0.3571, 0.6641, 0.6593], ["Ta", 0.6713, 0.1793, 0.6797], ["O", 0.9891, 0.799, 0.9093], ["Tm", 0.5156, 0.0306, 0.8151], ["O", 0.0149, 0.8226, 0.7053], ["Tm", 0.8362, 0.8408, 0.6883], ["O", 0.3005, 0.9244, 0.9073], ["O", 0.5186, 0.4061, 0.7376], ["O", 0.8438, 0.5182, 0.9116], ["O", 0.5722, 0.1746, 0.852], ["O", 0.7622, 0.105, 0.9097], ["Ta", 0.5048, 0.6793, 0.6859], ["O", 0.6636, 0.8169, 0.6599], ["O", 0.3232, 0.4594, 0.7806], ["O", 0.5102, 0.8186, 0.7118], ["O", 0.1207, 0.0027, 0.8798], ["O", 0.6524, 0.3206, 0.9608], ["Tm", 0.1829, 0.5108, 0.6869], ["O", 0.8242, 0.5141, 0.7064], ["Tm", 0.1517, 0.1978, 0.8671], ["Tm", 0.4962, 0.344, 0.9366], ["O", 0.4342, 0.6005, 0.831], ["O", 0.0881, 0.6191, 0.7127], ["O", 0.8924, 0.725, 0.7579], ["O", 0.7165, 0.7564, 0.8588], ["O", 0.3012, 0.9719, 0.8284], ["Tm", 0.9801, 0.1746, 0.693], ["O", 0.8036, 0.2171, 0.7112], ["O", 0.8, 0.8622, 0.9145], ["O", 0.8262, 0.1653, 0.6584], ["O", 0.5554, 0.4539, 0.8582], ["O", 0.836, 0.6628, 0.6591], ["Tm", 0.2593, 0.5958, 0.8013], ["O", 0.366, 0.53, 0.709], ["O", 0.0203, 0.5319, 0.6581], ["O", 0.5341, 0.0201, 0.6603], ["O", 0.9113, 0.039, 0.8654], ["Ta", 0.3629, 0.8189, 0.9312], ["Tm", 0.7904, 0.3119, 0.9272], ["Tm", 0.4942, 0.6218, 0.8762], ["O", 0.9761, 0.7836, 0.8494], ["Ta", 0.8998, 0.8667, 0.8751], ["O", 0.0605, 0.4092, 0.8297], ["Tm", 0.7697, 0.1267, 0.8613], ["Ta", 0.4801, 0.8429, 0.7542], ["O", 0.4823, 0.9615, 0.9572], ["Tm", 0.6286, 0.7927, 0.8147], ["Ta", 0.6935, 0.6952, 0.9419]]}, "definitions": "The barrier for holes is the channel's valence edge less the insulator's, and that for electrons is the insulator's conduction edge less the channel's. By our own rule, the glass's valence edge passes over one filled level for every 20 anions, which in oxides usually puts it 0.2 to 0.7 eV under the highest, and with nitrogen can put it further. Its conduction edge passes over up to as many empty levels that are spread over fewer than ten atoms.", "run_times": ["r²SCAN and HSE06 on the channel's crystal in our DFT code (4 atoms): 11 s on 16 vCPUs (Intel Xeon).", "melt, quench and vibrations of the glass with PET-MAD, 6 runs (99 atoms): 1,842 to 2,835 s each on 4 vCPUs (AMD EPYC).", "r²SCAN relaxation of the glass in our DFT code, 6 runs (99 atoms): 150 to 745 s each on 16 vCPUs (AMD EPYC, Intel Xeon).", "levels of the glass in our DFT code, once with HSE06 and twice with dielectric-dependent PBE0, 6 runs (99 atoms): 195 to 895 s each on 16 vCPUs (AMD EPYC, Intel Xeon).", "melt and quench of the insulator on the channel with PET-MAD, 10 runs (281 atoms): 916 to 1,679 s each on 16 vCPUs (AMD EPYC, Intel Xeon).", "r²SCAN relaxation of the stack in our DFT code, 10 runs (371 atoms): 413 to 1,656 s each on 16 vCPUs (Intel Xeon)."]}